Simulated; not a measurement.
{"formula": "PtOF2", "space_group": "Pca2_1", "property": "point defect", "of": {"defect": "S on O's site"}, "method": {"name": "r²SCAN+rVV10 supercell at one k-point, searched from several starting structures in PBEsol, corrected for its size, and set against HSE06's band edges", "program": "VASP 6.6.1, with our DFT code for the band edges and the permittivity, and pydefect 0.10.1 for the correction", "known_error": "This sort of defect wasn't checked systematically, but donors' levels deeper than 0.1 eV were 0.4 eV from measured ones on average, and anion vacancies' 0.6 eV, and localised holes were up to 0.8 eV too deep; formation energies were 0.5 eV off for Schottky and Frenkel pairs, nearly all in halides, and a like calculation of neutral oxygen vacancies was 0.8 eV off."}, "notes": ["Charges from +2 to −2 were calculated, in a supercell of 64 atoms whose images lie 9.8 Å apart. There, at one mean-value k-point, away from Γ, VASP relaxed 15 defect structures with PBEsol, and then, with r²SCAN+rVV10, the best at each charge that the defect held. A relaxation stops, often at its first step in the second functional, once it is predicted to gain under 4 meV more in the first or 8 meV in the second, and that gain is counted. One that runs out of steps may have up to 50 meV left. The size correction (after Kumagai and Oba) uses a static permittivity of 4.4 to 8.6 by axis.", "The remaining notes are on the crystal's structure and ground state.", "With spin–orbit coupling a gap in r²SCAN+rVV10 is usually too narrow, so it needn't be nearer the real one than the gap without."], "caution": "Some of these results are doubtful; see the notes after them.", "structure": {"cell": {"a": 4.895, "b": 7.478, "c": 4.938}, "sites": [["Pt", "4a", 0.007, 0.1625, 0], ["O", "4a", 0.1461, 0.0721, 0.3508], ["F", "4a", 0.1541, 0.3816, 0.1218], ["F", "4a", 0.1644, 0.7339, 0.1675]], "relaxed_in": "r²SCAN+rVV10", "starting_structure": "a calculated one from the Open Quantum Materials Database"}, "values": {"host_band_gap_eV": 2.42, "stable_charges": [1, 0], "transition_levels": [{"charges": "+1/0", "above_valence_band_eV": 0.18, "below_conduction_band_eV": 2.24}], "formation_energy_with_fermi_level_at_valence_band_top_eV": {"+1": 3.32, "0": 3.5}, "formation_energy_with_fermi_level_in_mid_gap_eV": 3.5, "growth_for_these_energies": {"chemical_potentials_from_elements_at_0_K_eV": {"S": -2.98, "O": -0.94}, "in_equilibrium_with": ["the phases into which the crystal would decompose, in its place", "solid PtF₄ from the Materials Project", "solid PtO₂ from the Materials Project", "solid SF₆ from the Materials Project", "solid Pt₃O₄ from the Materials Project"]}, "unpaired_electrons": {"+1": 1, "0": 0}}, "ground_state": {"method": "r²SCAN+rVV10", "program": "our DFT code", "energy_above_hull_meV_per_atom": 40, "magnetic_order": "none"}, "notes_on_the_results": {"notes": ["Aligned by the mean electrostatic potential, HSE06's valence-band top lies 1.04 eV below r²SCAN+rVV10's, and its conduction-band bottom 0.42 eV above r²SCAN+rVV10's, whose gap is 0.95 eV with the supercell's settings. These values leave out spin–orbit coupling, which narrows the ground state's gap by 0.18 eV. Unless it is said below, a deep level stays put while those edges move, so its depth changes by that edge's shift.", "At the level (+1/0) the hole is localised on and around one S (one with 3 Pt neighbours). Its energy is taken from the orbital that it empties, in the distorted cell with that orbital filled, since r²SCAN would spread it out, and moves with the valence-band top from r²SCAN to HSE06. In our tests holes that spread this far over their neighbours came out 0.2 to 0.3 eV too deep in a cell of the usual size.", "At a charge of 0, it has 3 Pt at 2.17 to 2.22 Å and 2 F at 2.53 to 2.65 Å, where O had 3 Pt at 1.97 to 2.04 Å and 2 F at 2.58 to 2.62 Å, and lies 0.4 Å off the site. At a charge of +1 the defect has the localised hole. 30% of its orbital is on one S, with 38% in all on three Pt and 14% in all on two F nearby. The S's 3 bonds to Pt, of 2.17 to 2.22 Å, shorten by 0.03 Å. The S moves 0.21 Å relative to those neighbours.", "By these energies the crystal can't form from F₂ and O₂ at 1000 K and 1 bar (−1.09 eV for F and −1.10 eV for O), so, of the growths that its competing phases allow, the one that needs the least of those gases is taken, whether or not it is the best. These energies put the crystal 40 meV per atom above its competing phases of other formulas, so it is taken as level with them, which narrows the chemical potentials' range or fixes them.", "The following capture's numbers are only for information, and aren't settled, since the carrier is loosely trapped, and in GaN such a one's emission came out 0.8 eV too low. At a charge of +1 the defect can capture an electron from the conduction-band bottom, which frees 2.24 eV. The atoms then move, by 1.8 amu^½ Å in mass-weighted distance, and give 0.40 eV to phonons, so the emission peaks at 1.84 eV. Of that relaxation, 0.06 eV is the correction for the cell's size, mostly for the ions' polarisation beyond it. The motion and its forces are only those within the cell. By the forces that set off that motion, the phonons' mean energy is 36 meV, and so the Huang–Rhys factor is 11. That makes the band 0.28 eV wide at half its height in the cold, and 0.36 eV at 300 K. The two states' parabolas cross 2.1 eV up, which is the classical barrier to capture without light. Any error in HSE06's gap passes into these energies.", "At a charge of +1 the hole is no deeper than so loose a carrier can come out too deep, so it may not be localised at all. An electron that might trap itself beside it wasn't sought. Only the nearest neighbours are listed, so longer bonds may be left out. In such a compound of Pt, HSE06's gap may be too wide as well as too narrow, and the levels' depths err with it. The edges' error also passes into the formation energies of charged states, and of those with a shallow or localised carrier.", "The remaining notes are on the crystal's structure and ground state.", "In our tests on compounds of Rh, Ir, Pd, Pt or Au with oxygen or a halogen, so narrow a gap in r²SCAN+rVV10 was typically 45 to 65% narrower than HSE06's, which may itself be too wide."]}, "run_times": {"this_property": ["Our DFT code, r²SCAN single point, 2 runs (16 atoms): 10 s (75 k-points) and 19 s (216 k-points) on 4 vCPUs (AMD EPYC).", "Our DFT code, r²SCAN single point with band energies (16 atoms, 75 k-points, bands at 95 k-points): 14 s on 16 vCPUs (AMD EPYC).", "Our DFT code, r²SCAN single point with band energies (16 atoms, 75 k-points, bands at 28 k-points): 15 s on 4 vCPUs (AMD EPYC).", "Our DFT code, HSE06 single point with band energies (16 atoms, 96 k-points, bands at 1 k-point): 93 s on 16 vCPUs (AMD EPYC).", "Our DFT code, r²SCAN single point with band energies (16 atoms, 96 k-points, bands at 4 k-points): 16 s on 4 vCPUs (AMD EPYC).", "Our DFT code, r²SCAN DFPT Γ-point phonons, permittivity and Born charges with their ground state (16 atoms, 150 k-points, further k-points of its own for the field's response): 90 s on 16 vCPUs (AMD EPYC).", "pydefect, finite-size charge corrections, 16 runs: 2 to 3 s each on 4 vCPUs, summing to 37 s.", "Its runs, timed or not, include those on the perfect crystal, and any on an element, but not those behind its hull of competing phases."]}}